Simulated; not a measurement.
{"formula": "Ac2NiScO6", "space_group": "C2/m", "property": "relaxed structure and formation energy", "method": {"name": "r²SCAN+U (U = 2.4 eV on Ni)", "program": "dft", "known_error": "On oxides and halides with a U in our tests, it missed measured formation enthalpies by 0.03 eV per atom and volumes by 1% on average."}, "notes": ["A learned potential took the relaxation's first steps, and DFT finished it. No distortion of lower symmetry was looked for, except any that an order of spins or orbitals brings, so the crystal may be unstable against one.", "The values with spin–orbit coupling rest on a further run, with no atom moved and the spins started along c. All the others leave it out.", "The hull is built from a list of measured and predicted phases of these elements, in the same method. Most of those were relaxed by a learned potential and then loosely by DFT, which in a few left the potential's cell as it was.", "The energies of the metals with a U, and of O₂, F₂ and Cl₂, each have a shift that is fitted to measured formation enthalpies.", "A label such as O1 counts that element's sites, in the structure's order.", "Our list of phases has no other structure of this formula, so none was compared.", "Actinium has no stable isotope, so this crystal is radioactive.", "Its gap is called direct or indirect in the zone of the magnetic cell, which is 4 times as large as the crystal's primitive cell and folds its bands.", "In our tests on oxides, the gap in r²SCAN with a U missed measured ones by 0.5 eV on average, and was about as often too wide as too narrow.", "r²SCAN+U can choose the wrong magnetic order, or give one to a crystal that really has none."], "caution": "Some of these results are doubtful; see the notes after them.", "values": {"formation_energy_eV_per_atom": -3.16, "energy_above_hull_meV_per_atom": 36, "band_gap_eV": 0.8, "gap_is_direct": false, "least_direct_gap_eV": 1.02, "density_g_per_cm3": 8.45, "volume_Å3_per_atom": 12.84, "magnetic_order": "antiferromagnetic", "kind_of_order_is_decided_in_this_method": true, "net_moment_μB_per_formula_unit": 0.0, "formation_energy_with_spin_orbit_eV_per_atom": -3.156, "band_gap_with_spin_orbit_eV": 0.8, "dimensions_of_bonding": 3, "is_polar": false, "nearest_neighbours_Å": {"Ni–O": 1.9, "Sc–O": 2.06, "Ac–O": 2.51}, "neighbours": {"Ni": "6 O (4 at 1.90 and 2 at 2.12 Å) [NiO₆ octahedron, uneven bonds]", "Sc": "6 O (2 at 2.06 and 4 at 2.08 Å) [ScO₆ octahedron]", "Ac": "12 O at 2.51 to 3.10 Å [distorted AcO₁₂ cuboctahedron]", "O1": "1 Sc at 2.06 Å, 1 Ni at 2.12 Å (Sc–O–Ni 163°) and 4 Ac (1 at 2.51, 2 at 2.79 and 1 at 3.10 Å)", "O2": "1 Ni at 1.90 Å, 1 Sc at 2.08 Å (Ni–O–Sc 166°) and 4 Ac (2 at 2.66 to 2.68 and 2 at 3.01 to 3.09 Å)"}, "shortest_distances_of_other_pairs_Å": {"Ni–Ac": 3.44, "Sc–Ac": 3.46, "Ac–Ac": 3.91, "Ni–Sc": 3.94}, "lowest_mixture_of_other_formulas": [{"formula": "AcNiO3", "space_group": "Pm-3m", "share_of_atoms": 0.5, "formation_energy_eV_per_atom": -2.481, "structure_is_from": "the Materials Project"}, {"formula": "AcScO3", "space_group": "Pnma", "share_of_atoms": 0.5, "formation_energy_eV_per_atom": -3.912, "structure_is_by_analogy": true}], "energy_above_that_mixture_meV_per_atom": 36}, "structure": {"cell": {"a": 9.907, "b": 5.543, "c": 5.613, "beta": 123.56}, "sites": [["Ni", "2a", 0, 0, 0], ["Sc", "2d", 0, 0.5, 0.5], ["Ac", "4i", 0.2526, 0, 0.7566], ["O", "4i", 0.2534, 0, 0.3098], ["O", "8j", 0.0299, 0.2404, 0.7921]], "relaxed_in": "r²SCAN+U (U = 2.4 eV on Ni)", "before_relaxation": {"source": "a calculated one from the Alexandria database", "space_group": "P2_1/c", "cell": {"a": 5.665, "b": 5.578, "c": 9.972, "beta": 123.36}, "sites": [["Ni", "2a", 0, 0, 0], ["Sc", "2d", 0.5, 0, 0.5], ["Ac", "4e", 0.241, 0.0079, 0.7467], ["O", "4e", 0.193, 0.2492, 0.4644], ["O", "4e", 0.2109, 0.7318, 0.4637], ["O", "4e", 0.3196, 0.003, 0.254]]}}, "notes_on_the_results": {"notes": ["The crystal's relaxation began in space group P2_1/c with 20 atoms in the primitive cell, and ended within 0.03 Å of the higher symmetry of space group C2/m.", "Through its 6 O, Ni shares faces with 8 Ac, and corners with 6 Sc. Through its 6 O, Sc shares faces with 8 Ac, and corners with 6 Ni. Through its 12 O, Ac shares faces with 4 Ni, 4 Sc and 6 Ac, and corners with 12 Ac.", "The formation energy is relative to Ni's fitted energy, hcp Sc (ferromagnetic in r²SCAN, unlike the real metal; the moments lower that metal by about 40 meV per Sc atom), fcc Ac and O₂'s fitted energy.", "Occupations of the d shells' natural orbitals, out of 1 for each spin, with U = 2.4 eV on Ni: Ni, majority 1.00 × 3, 0.99, 0.58 and minority 1.00, 0.99 × 2, 0.35, 0.24.", "The electrons with a U may settle in several states, and this is the lowest that a search found in this cell."]}, "run_times": {"relaxation_and_ground_state": ["The learned potential PET-OMat, first guess at the structure, which DFT may not use (20 atoms): 8 s on 4 vCPUs (Intel Xeon).", "r²SCAN+U single point, 6 runs (20 atoms): from 20 s (48 k-points, light settings) to 2.0 min (36 k-points, spin-polarised) on 4 vCPUs (Intel Xeon), summing to 7.7 min.", "r²SCAN+U single point, 12 runs (spin-polarised): from 20 s (20 atoms, 60 k-points, light settings) to 90 s (20 atoms, 192 k-points) on 16 vCPUs (Intel Xeon), summing to 11 min.", "r²SCAN+U search for the lowest filling of the orbitals, 3 runs (spin-polarised, light settings): from 1.7 min (20 atoms, 12 k-points) to 4.0 min (40 atoms, 9 k-points) on 4 vCPUs (Intel Xeon), summing to 7.9 min.", "r²SCAN+U relaxation, 7 runs (spin-polarised): from 2.4 min (20 atoms, 168 k-points, 2 steps) to 40 min (40 atoms, 40 k-points, 21 steps) on 16 vCPUs (Intel Xeon), summing to 86 min.", "r²SCAN+U single point with band energies, 4 runs (40 atoms, spin-polarised): from 3.0 min (30 k-points, bands at 14 k-points) to 22 min (84 k-points, bands at 85 k-points) on 16 vCPUs (Intel Xeon), summing to 53 min.", "r²SCAN+U+SOC single point with band energies (40 atoms, 30 k-points, bands at 14 k-points): 17 min on 32 vCPUs (Intel Xeon).", "Together these used 50 vCPU-hours."]}}